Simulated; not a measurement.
{"formula": "TlBi2Cl7", "space_group": "P-1", "property": "infrared spectrum", "method": {"name": "r²SCAN+rVV10, from the harmonic vibrations at Γ and the Born charges, with the response to a field in r²SCAN", "program": "dft", "known_error": "In our tests of r²SCAN on 200 measured infrared and Raman lines of 41 crystals, half of the frequencies were within 1.6% and nine in ten within 7%, soft ones worst, but no intensity was compared with a measurement."}, "notes": ["By symmetry, the optical modes are 30Ag, seen in Raman spectra alone; and 27Au, seen in infrared spectra alone.", "Only a few kinds of bond are examined in naming a mode's motion, so it may also stretch others.", "The lines are at their harmonic, transverse frequencies. Stability away from Γ wasn't calculated. Intensities are areas, averaged over directions and for a mole of the formula as it's written. A relative one has the largest as 100, and is null where symmetry forbids the line. Only the main shares of the kinetic energy are given.", "The values leave out spin–orbit coupling.", "The remaining notes are on the crystal's structure and ground state.", "Without spin–orbit coupling, the gap in r²SCAN+rVV10 of a compound of Pb, Bi or Po can be far wider than the real one, as it is in PbTe and Bi₂Te₃.", "With spin–orbit coupling a gap in r²SCAN+rVV10 is usually too narrow, so it needn't be nearer the real one than the gap without."], "caution": "Some of these results are doubtful; see the notes after them.", "structure": {"cell": {"a": 6.844, "b": 8.696, "c": 10.667, "alpha": 75.38, "beta": 72.25, "gamma": 73.34}, "sites": [["Tl", "2i", 0.0748, 0.165, 0.128], ["Bi", "2i", 0.318, 0.6292, 0.1637], ["Bi", "2i", 0.4215, 0.2538, 0.53], ["Cl", "2i", 0.0874, 0.2463, 0.8026], ["Cl", "2i", 0.1738, 0.3479, 0.3612], ["Cl", "2i", 0.2556, 0.4893, 0.9865], ["Cl", "2i", 0.2775, 0.8497, 0.326], ["Cl", "2i", 0.3027, 0.9467, 0.6231], ["Cl", "2i", 0.3595, 0.8708, 0.969], ["Cl", "2i", 0.3527, 0.5462, 0.6485]], "relaxed_in": "r²SCAN+rVV10", "starting_structure": "a calculated one from the Materials Project"}, "values": {"infrared_active_lines": 27, "strongest_line_cm-1": 80, "its_intensity_km_per_mol": 259, "total_intensity_km_per_mol": 2542, "highest_polar_longitudinal_frequency_cm-1": 284, "lines": [{"frequency_cm-1": 20, "symmetry": "Au", "relative_intensity": 3, "raman_active": false, "kinetic_energy": "Tl 60%, Bi 23%, Cl 18%"}, {"frequency_cm-1": 23, "symmetry": "Ag", "relative_intensity": null, "raman_active": true, "kinetic_energy": "Tl 88%"}, {"frequency_cm-1": 28, "symmetry": "Ag", "relative_intensity": null, "raman_active": true, "kinetic_energy": "Tl 83%"}, {"frequency_cm-1": 32, "symmetry": "Au", "relative_intensity": 14, "raman_active": false, "kinetic_energy": "Tl 69%, Cl 16%, Bi 16%"}, {"frequency_cm-1": 35, "symmetry": "Ag", "relative_intensity": null, "raman_active": true, "kinetic_energy": "Cl 38%, Tl 33%, Bi 29%"}, {"frequency_cm-1": 38, "symmetry": "Ag", "relative_intensity": null, "raman_active": true, "kinetic_energy": "Tl 58%, Cl 22%, Bi 20%"}, {"frequency_cm-1": 38, "symmetry": "Au", "relative_intensity": 3, "raman_active": false, "kinetic_energy": "Tl 48%, Bi 42%"}, {"frequency_cm-1": 42, "symmetry": "Ag", "relative_intensity": null, "raman_active": true, "kinetic_energy": "Bi 73%, Cl 26%"}, {"frequency_cm-1": 46, "symmetry": "Au", "relative_intensity": 3, "raman_active": false, "kinetic_energy": "Cl 75%, Bi 20%"}, {"frequency_cm-1": 47, "symmetry": "Au", "relative_intensity": 21, "raman_active": false, "kinetic_energy": "Cl 57%, Bi 38%"}, {"frequency_cm-1": 50, "symmetry": "Ag", "relative_intensity": null, "raman_active": true, "kinetic_energy": "Bi 49%, Cl 43%"}, {"frequency_cm-1": 53, "symmetry": "Au", "relative_intensity": 41, "raman_active": false, "kinetic_energy": "Bi 46%, Cl 40%"}, {"frequency_cm-1": 57, "symmetry": "Ag", "relative_intensity": null, "raman_active": true, "kinetic_energy": "Cl 53%, Bi 39%"}, {"frequency_cm-1": 59, "symmetry": "Au", "relative_intensity": 4, "raman_active": false, "kinetic_energy": "Cl 62%, Bi 28%"}, {"frequency_cm-1": 59, "symmetry": "Ag", "relative_intensity": null, "raman_active": true, "kinetic_energy": "Bi 63%, Cl 37%"}, {"frequency_cm-1": 71, "symmetry": "Au", "relative_intensity": 23, "raman_active": false, "kinetic_energy": "Bi 52%, Cl 41%"}, {"frequency_cm-1": 72, "symmetry": "Ag", "relative_intensity": null, "raman_active": true, "kinetic_energy": "Cl 61%, Bi 31%"}, {"frequency_cm-1": 74, "symmetry": "Au", "relative_intensity": 13, "raman_active": false, "kinetic_energy": "Cl 80%"}, {"frequency_cm-1": 77, "symmetry": "Ag", "relative_intensity": null, "raman_active": true, "kinetic_energy": "Cl 70%, Bi 27%"}, {"frequency_cm-1": 80, "symmetry": "Au", "relative_intensity": 100, "raman_active": false, "kinetic_energy": "Cl 81%, Bi 19%"}, {"frequency_cm-1": 82, "symmetry": "Ag", "relative_intensity": null, "raman_active": true, "kinetic_energy": "Cl 54%, Bi 41%"}, {"frequency_cm-1": 85, "symmetry": "Ag", "relative_intensity": null, "raman_active": true, "kinetic_energy": "Cl 81%, Bi 18%"}, {"frequency_cm-1": 87, "symmetry": "Au", "relative_intensity": 91, "raman_active": false, "kinetic_energy": "Cl 85%"}, {"frequency_cm-1": 92, "symmetry": "Ag", "relative_intensity": null, "raman_active": true, "kinetic_energy": "Bi 51%, Cl 48%"}, {"frequency_cm-1": 95, "symmetry": "Au", "relative_intensity": 40, "raman_active": false, "kinetic_energy": "Cl 84%, Bi 16%"}, {"frequency_cm-1": 105, "symmetry": "Ag", "relative_intensity": null, "raman_active": true, "kinetic_energy": "Cl 93%"}, {"frequency_cm-1": 109, "symmetry": "Au", "relative_intensity": 70, "raman_active": false, "kinetic_energy": "Cl 91%"}, {"frequency_cm-1": 112, "symmetry": "Ag", "relative_intensity": null, "raman_active": true, "kinetic_energy": "Cl 54%, Bi 46%"}, {"frequency_cm-1": 116, "symmetry": "Ag", "relative_intensity": null, "raman_active": true, "kinetic_energy": "Cl 89%"}, {"frequency_cm-1": 118, "symmetry": "Au", "relative_intensity": 32, "raman_active": false, "kinetic_energy": "Cl 91%"}, {"frequency_cm-1": 121, "symmetry": "Au", "relative_intensity": 81, "raman_active": false, "kinetic_energy": "Cl 84%, Bi 16%", "motion": "stretches Bi–Cl"}, {"frequency_cm-1": 128, "symmetry": "Ag", "relative_intensity": null, "raman_active": true, "kinetic_energy": "Cl 97%"}, {"frequency_cm-1": 132, "symmetry": "Ag", "relative_intensity": null, "raman_active": true, "kinetic_energy": "Cl 94%"}, {"frequency_cm-1": 139, "symmetry": "Au", "relative_intensity": 11, "raman_active": false, "kinetic_energy": "Cl 98%"}, {"frequency_cm-1": 142, "symmetry": "Ag", "relative_intensity": null, "raman_active": true, "kinetic_energy": "Cl 89%"}, {"frequency_cm-1": 148, "symmetry": "Au", "relative_intensity": 45, "raman_active": false, "kinetic_energy": "Cl 86%"}, {"frequency_cm-1": 159, "symmetry": "Ag", "relative_intensity": null, "raman_active": true, "kinetic_energy": "Cl 99%", "motion": "stretches Bi–Cl"}, {"frequency_cm-1": 159, "symmetry": "Au", "relative_intensity": 32, "raman_active": false, "kinetic_energy": "Cl 91%"}, {"frequency_cm-1": 169, "symmetry": "Au", "relative_intensity": 72, "raman_active": false, "kinetic_energy": "Cl 84%, Bi 16%", "motion": "stretches Bi–Cl"}, {"frequency_cm-1": 173, "symmetry": "Ag", "relative_intensity": null, "raman_active": true, "kinetic_energy": "Cl 88%", "motion": "stretches Bi–Cl"}, {"frequency_cm-1": 178, "symmetry": "Au", "relative_intensity": 66, "raman_active": false, "kinetic_energy": "Cl 84%, Bi 16%", "motion": "stretches Bi–Cl"}, {"frequency_cm-1": 186, "symmetry": "Ag", "relative_intensity": null, "raman_active": true, "kinetic_energy": "Cl 89%", "motion": "stretches Bi–Cl"}, {"frequency_cm-1": 188, "symmetry": "Ag", "relative_intensity": null, "raman_active": true, "kinetic_energy": "Cl 92%", "motion": "stretches Bi–Cl"}, {"frequency_cm-1": 192, "symmetry": "Au", "relative_intensity": 14, "raman_active": false, "kinetic_energy": "Cl 97%", "motion": "stretches Bi–Cl"}, {"frequency_cm-1": 198, "symmetry": "Ag", "relative_intensity": null, "raman_active": true, "kinetic_energy": "Cl 98%", "motion": "stretches Bi–Cl"}, {"frequency_cm-1": 199, "symmetry": "Au", "relative_intensity": 53, "raman_active": false, "kinetic_energy": "Cl 89%", "motion": "stretches Bi–Cl"}, {"frequency_cm-1": 206, "symmetry": "Au", "relative_intensity": 71, "raman_active": false, "kinetic_energy": "Cl 98%", "motion": "stretches Bi–Cl"}, {"frequency_cm-1": 220, "symmetry": "Ag", "relative_intensity": null, "raman_active": true, "kinetic_energy": "Cl 96%", "motion": "stretches Bi–Cl"}, {"frequency_cm-1": 223, "symmetry": "Ag", "relative_intensity": null, "raman_active": true, "kinetic_energy": "Cl 93%", "motion": "stretches Bi–Cl"}, {"frequency_cm-1": 224, "symmetry": "Au", "relative_intensity": 2, "raman_active": false, "kinetic_energy": "Cl 98%", "motion": "stretches Bi–Cl"}, {"frequency_cm-1": 231, "symmetry": "Ag", "relative_intensity": null, "raman_active": true, "kinetic_energy": "Cl 98%", "motion": "stretches Bi–Cl"}, {"frequency_cm-1": 237, "symmetry": "Au", "relative_intensity": 59, "raman_active": false, "kinetic_energy": "Cl 94%", "motion": "stretches Bi–Cl"}, {"frequency_cm-1": 247, "symmetry": "Ag", "relative_intensity": null, "raman_active": true, "kinetic_energy": "Cl 94%", "motion": "stretches Bi–Cl"}, {"frequency_cm-1": 256, "symmetry": "Ag", "relative_intensity": null, "raman_active": true, "kinetic_energy": "Cl 96%", "motion": "stretches Bi–Cl"}, {"frequency_cm-1": 274, "symmetry": "Au", "relative_intensity": 12, "raman_active": false, "kinetic_energy": "Cl 92%", "motion": "stretches Bi–Cl"}, {"frequency_cm-1": 275, "symmetry": "Ag", "relative_intensity": null, "raman_active": true, "kinetic_energy": "Cl 91%", "motion": "stretches Bi–Cl"}, {"frequency_cm-1": 280, "symmetry": "Au", "relative_intensity": 5, "raman_active": false, "kinetic_energy": "Cl 92%", "motion": "stretches Bi–Cl"}]}, "ground_state": {"method": "r²SCAN+rVV10", "program": "dft", "energy_above_hull_meV_per_atom": 0, "magnetic_order": "none"}, "notes_on_the_results": {"notes": ["The second strongest line, at 87 cm⁻¹, is 91% as strong as the strongest, so a small error could make them change places.", "The Born charges, as means over directions and each element's atoms, are 1.94 for Tl, 4.55 for Bi and −1.58 for Cl. A line's dipole needn't follow from the mean Born charges, since their principal values run from 3.75 to 5.45 for Bi and from −3.10 to −0.39 for Cl."]}, "run_times": {"this_property": ["r²SCAN+rVV10 finite-difference Γ-point phonons with their ground state (20 atoms, 18 k-points): 5.3 min on 16 vCPUs (Intel Xeon).", "r²SCAN DFPT permittivity and Born charges with their ground state (20 atoms, 18 k-points, further k-points of its own for the field's response): 37 s on 16 vCPUs (AMD EPYC).", "Together these used 94 vCPU-minutes."]}}